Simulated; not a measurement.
{"formula": "ThCo", "space_group": "Cmcm", "property": "surface energy and work function", "of": {"face": "(1 1 0)", "termination": "Th, with Co at 0.97 Å beneath it as cut"}, "method": {"name": "r²SCAN on a slab", "program": "dft", "known_error": "In our r²SCAN tests, work functions were 0.2 eV too low on average and up to 0.7 (37 faces of 16 crystals), and five elements' mean surface energies within 21% of measurement; compounds' are untested."}, "notes": ["The slab has no spin, so any moment that Co would take up at the face is left out.", "The surface stress is rough: in our test on one face of a metal, it went from 0.8 to 1.9 N/m with the mesh and the thickness.", "The cut breaks 25.8 Th–Co (2.74 to 3.12 Å) and 25.8 Th–Th (3.57 to 3.78 Å) bonds per nm², for the two new faces together.", "The slab is bare and stoichiometric. A learned potential (PET-OMat) chose its cut and starting positions, from which r²SCAN relaxed it. A reconstruction may have been missed, and no other thickness was tried.", "The values leave out spin–orbit coupling."], "caution": "The crystal's structure or ground state is in some doubt; see the notes after the results.", "structure": {"cell": {"a": 3.691, "b": 11.252, "c": 3.933}, "sites": [["Th", "4c", 0, 0.1322, 0.25], ["Co", "4c", 0, 0.4088, 0.25]], "relaxed_in": "r²SCAN", "starting_structure": "a measured one from the Crystallography Open Database", "slab": {"atoms": 16, "thickness_A": 14.0, "surface_cell": {"a": 3.93, "b": 5.92, "gamma": 90.0}}}, "values": {"surface_energy_J_per_m2": 1.63, "work_function_eV": 2.6, "tensile_surface_stress_averaged_over_directions_N_per_m": 1.5, "outer_atoms_move_out_from_slab_middle_A": {"Th": -0.07}}, "ground_state": {"method": "r²SCAN", "program": "dft", "energy_above_hull_meV_per_atom": 0, "magnetic_order": "none"}, "notes_on_the_results": {"notes": ["The remaining notes are on the crystal's structure and ground state.", "Only estimates put some other structures of this formula higher, so one may still be lower. They rest partly on a stored DFT result in the DFT code's r²SCAN, and partly on structures that a learned potential relaxed, and DFT didn't."]}, "run_times": {"this_property": ["The learned potential PET-OMat, first guess at the structure, which DFT may not use (4 atoms): 9 s on 4 vCPUs (AMD EPYC).", "The learned potential PET-OMat, screening and relaxations of candidate slabs, 3 runs (at most 112 atoms): from 29 s (1 face) to 70 s (12 faces) on 16 vCPUs (AMD EPYC), summing to 2.4 min.", "r²SCAN relaxation in a fixed cell (12 atoms, 100 k-points, cell with vacuum, 5 steps): 52 s on 4 vCPUs (Intel Xeon).", "r²SCAN single point, 2 runs: 22 s (4 atoms, 2,520 k-points) and 1.9 min (12 atoms, 210 k-points, cell with vacuum) on 4 vCPUs (AMD EPYC).", "r²SCAN relaxation in a fixed cell, 2 runs (16 atoms, cell with vacuum): 27 s (100 k-points, 5 steps) and 35 s (70 k-points, 6 steps) on 16 vCPUs (AMD EPYC).", "r²SCAN single point, 3 runs: from 12 s (4 atoms, 3,825 k-points) to 35 s (16 atoms, 140 k-points, cell with vacuum) on 16 vCPUs (AMD EPYC), summing to 82 s.", "r²SCAN single point (4 atoms, 2,660 k-points): 56 s on 4 vCPUs (AMD EPYC).", "Together these used 93 vCPU-minutes.", "These runs were for 3 cuts of its faces together."]}}